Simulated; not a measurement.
{"formula": "Hg2GeO4", "space_group": "Fddd", "property": "point defect", "of": {"defect": "Ge on Hg's site"}, "method": {"name": "DD-RSH-CAM supercell at one k-point, with the atoms held where r²SCAN+rVV10 left them after a search in PBEsol, and corrected for its size", "program": "VASP 6.6.1, with our DFT code for the band gap and the permittivities, and pydefect 0.10.1 for the correction"}, "notes": ["Charges from +2 to 0 were calculated, in a supercell of 56 atoms whose images lie 10.2 Å apart. There, at one mean-value k-point, away from Γ, VASP relaxed eight defect structures with PBEsol, and then, with r²SCAN+rVV10, the best at each charge that the defect held. A relaxation stops, often at its first step in the second functional, once it is predicted to gain under 4 meV more in the first or 8 meV in the second, and that gain is counted. One that runs out of steps may have up to 50 meV left. The size correction (after Kumagai and Oba) uses a static permittivity of 8.8 to 14.6 by axis.", "VASP then ran DD-RSH-CAM on three of the defect's structures and on the perfect cell, with the atoms held. Those are the states that were stable in r²SCAN or might become so, and the hybrid hasn't tested any other charge. The valence-band top is the perfect cell's highest level, moved by r²SCAN's step from its k-point to the true top, and the gap of 3.2 eV is DD-RSH-CAM's by our DFT code. These values leave out spin–orbit coupling, which hardly changes the ground state's gap. DD-RSH-CAM's share of exact exchange falls from 100% at short range to 21% at long range, which is the inverse of the crystal's electronic permittivity, and is half way between at 0.4 Å.", "Only the nearest neighbours are listed, so longer bonds may be left out.", "The remaining notes are on the crystal's structure and ground state.", "The gap in r²SCAN+rVV10 is typically 20 to 30% too narrow, by our tests."], "caution": "Some of these results are doubtful; see the notes after them.", "values": {"host_band_gap_eV": 3.17, "stable_charges": [2, 1, 0], "further_charges_may_be_stable": true, "transition_levels": [{"charges": "+2/+1", "above_valence_band_eV": 2.99, "below_conduction_band_eV": 0.18, "kind": "shallow donor"}, {"charges": "+1/0", "above_valence_band_eV": 3.13, "below_conduction_band_eV": 0.04, "kind": "shallow donor"}]}, "structure": {"origin_choice": 2, "cell": {"a": 6.639, "b": 10.483, "c": 11.529}, "sites": [["Hg", "16f", 0.125, 0.4512, 0.125], ["Ge", "8a", 0.125, 0.125, 0.125], ["O", "32h", 0.0187, 0.268, 0.4584]], "relaxed_in": "r²SCAN+rVV10", "starting_structure": "a measured one from the Crystallography Open Database"}, "ground_state": {"method": "r²SCAN+rVV10", "program": "our DFT code", "energy_above_hull_meV_per_atom": 18, "magnetic_order": "none"}, "notes_on_the_results": {"notes": ["As the Fermi level rises through the gap, the defect's charge goes from +2 to +1, then 0. (+2/+1) is shallow: no deeper state of its electron was found, and a hydrogen-like model with a calculated band mass of 0.4 free-electron masses binds it by roughly 0.18 eV. (+1/0) is shallow: no deeper state of its electron was found, and a hydrogen-like model with a calculated band mass of 0.4 free-electron masses binds it by roughly 0.045 eV. No negative state was found to be stable in the gap.", "Counting from the valence-band top, the study from r²SCAN+rVV10's energies, in HSE06's gap of 2.3 eV, has (+2/+1) shallow, about 0.18 eV from the conduction-band bottom by a hydrogen-like model; (+1/0) shallow, about 0.045 eV from the conduction-band bottom by a hydrogen-like model.", "At a charge of +2, it has 5 O at 1.79 to 2.04 Å, where Hg had 2 O at 2.07 Å, and lies 0.7 Å off the site.", "At a charge of +1, DD-RSH-CAM leaves a force of 1.0 eV/Å, net of any in the perfect cell, on an atom of a localised state that misses being stable by 0.21 eV, so that state might gain up to some tenths of an eV by relaxing.", "No run was made at a negative charge, since the search stops where PBEsol shows no level of the defect's own for more electrons, so such a state isn't ruled out.", "A shallow level's depth isn't the hybrid's own, since the model takes its mass and permittivity from the study in r²SCAN. In our tests on nine oxides of Zn, Cd or main-group metals, DD-RSH-CAM's gap was always wider than the measured one, by 0.7 eV on average. So this gap may be too wide, and levels may lie nearer one edge or both than is given.", "The remaining notes are on the crystal's structure and ground state.", "Learned potentials relaxed some other structures of this formula and put them higher, and DFT didn't calculate them, so one may still be lower."], "on_the_method": {"known_error": "This sort of defect wasn't checked systematically, but donors' levels deeper than 0.1 eV were 0.4 eV from measured ones on average, and anion vacancies' 0.2 eV."}}, "run_times": {"this_property": ["Our DFT code, r²SCAN DFPT permittivity and Born charges with their ground state (14 atoms, 5×5×5 k-mesh, further k-points of its own for the field's response): 54 s on 16 vCPUs (AMD EPYC).", "Our DFT code, RPA@r²SCAN dielectric matrix at one q-point with its ground state (14 atoms, 3 k-points, 837 empty bands, 150 eV screening cutoff): 23 s on 16 vCPUs (Intel Xeon).", "Our DFT code, DD-RSH-CAM single point (14 atoms, 105 k-points): 2.4 min on 16 vCPUs (Intel Xeon).", "Our DFT code, DD-RSH-CAM's screened stand-in single point with band energies (14 atoms, 105 k-points, bands at 3 k-points): 3.6 min on 16 vCPUs (Intel Xeon).", "Our DFT code, r²SCAN single point, 2 runs (14 atoms): 8 s (45 k-points) and 15 s (6×6×6 k-mesh) on 4 vCPUs (AMD EPYC).", "Our DFT code, r²SCAN single point with band energies, 3 runs (14 atoms): from 8 s (45 k-points, bands at 12 k-points) to 14 s (45 k-points, bands at 58 k-points) on 4 vCPUs (AMD EPYC), summing to 33 s.", "Our DFT code, HSE06 single point with band energies (14 atoms, 105 k-points, bands at 3 k-points): 2.0 min on 16 vCPUs (AMD EPYC).", "Our DFT code, r²SCAN DFPT Γ-point phonons, permittivity and Born charges with their ground state (14 atoms, 5×5×5 k-mesh, further k-points of its own for the field's response): 86 s on 16 vCPUs (AMD EPYC).", "pydefect, finite-size charge corrections, 9 runs: 1 to 3 s each on 4 vCPUs, summing to 20 s.", "Its runs, timed or not, include those on the perfect crystal, and the semilocal search for the defect's structures."]}}